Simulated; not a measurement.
{"formula": "Y8Ge3PS4", "space_group": "R-3m", "property": "Bader charges", "method": {"name": "r²SCAN, with Bader's analysis of the density", "program": "our DFT code", "known_error": "In our tests on over 100 crystals, our DFT code's and VASP's mean charges of an element differed by 0.01 e in the median, and by about 0.3 e at most, in perchlorates, where our DFT code's match a calculation with all the electrons."}, "notes": ["A Bader charge is not an oxidation state: in a salt it's usually smaller, and in an alloy it also counts how the atoms share the space.", "Our own script averages the atoms' charges, and gives any maximum of the density on a bond between two like atoms of a non-metal or metalloid to those atoms.", "Electrons between the atoms, as in an electride, count as an atom's unless the density has a maximum there."], "values": {"mean_charges_e": {"Y": 1.79, "Ge": -2.05, "P": -1.95, "S": -1.55}, "mean_basin_volumes_Å3": {"Y": 15.6, "Ge": 33.1, "P": 31.1, "S": 29.2}}, "structure": {"cell": {"a": 8.082, "c": 19.738}, "sites": [["Y", "6c", 0, 0, 0.2489], ["Y", "18h", 0.1663, 0.8337, 0.5811], ["Ge", "9d", 0.5, 0, 0.5], ["P", "3b", 0, 0, 0.5], ["S", "3a", 0, 0, 0], ["S", "9e", 0.5, 0, 0]], "relaxed_in": "r²SCAN", "starting_structure": "a calculated one from the Alexandria database"}, "ground_state": {"method": "r²SCAN", "program": "our DFT code", "energy_above_hull_meV_per_atom": 18, "magnetic_order": "none"}, "run_times": {"this_property": ["Our DFT code, r²SCAN single point with Bader charges (16 atoms, 676 k-points): 21 s on 16 vCPUs (AMD EPYC)."]}}